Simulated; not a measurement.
{"formula": "Ag2S", "space_group": "Cmcm", "property": "effective masses", "method": {"name": "r²SCAN without spin–orbit coupling or phonons, as the bare bands' conductivity masses, averaged over each edge's carriers at 300 K", "program": "The DFT code and BoltzTraP2 26.3.1", "known_error": "In our tests against HSE06 with spin–orbit coupling, r²SCAN's mean masses were 8% off for the electrons of 12 semiconductors and 13% off for the holes of nine, which were mostly too light."}, "notes": ["A carrier's mass is the harmonic mean over directions.", "The distance to the next band is the least at one k-point, among the states within 0.1 eV of the edge.", "Coordinates of k are in the reciprocal axes of the conventional cell.", "The remaining notes are on the crystal's structure and ground state.", "r²SCAN puts Cu's and Ag's filled d levels too high, so such a compound's gap is typically 0.6 to 1.1 eV too narrow, and can close."], "caution": "The crystal's structure or ground state is in some doubt; see the notes after the results.", "structure": {"cell": {"a": 4.761, "b": 6.962, "c": 7.379}, "sites": [["Ag", "4a", 0, 0, 0], ["Ag", "4c", 0, 0.3869, 0.25], ["S", "4c", 0, 0.775, 0.25]], "relaxed_in": "r²SCAN", "starting_structure": "a calculated one from the Materials Project"}, "values": {"electron_mass_mₑ": 0.32, "electron_masses_by_direction_mₑ": {"along a": 0.18, "along c": 0.5, "along b": 0.53}, "electron_density_of_states_mass_mₑ": 0.52, "effective_density_of_conduction_states_at_300_K_per_cm3": 9.3e+18, "conduction_bottom_at": "near k = (0, 0.09, 0)", "distance_to_the_next_conduction_band_eV": 0.13, "hole_mass_mₑ": 0.62, "hole_masses_by_direction_mₑ": {"along b": 0.29, "along a": 1.0, "along c": 2.8}, "hole_density_of_states_mass_mₑ": 3.2, "effective_density_of_valence_states_at_300_K_per_cm3": 1.4e+20, "valence_top_at": "zone-boundary point k = (0.5, 0.5, 0)", "distance_to_the_next_valence_band_eV": 0.24}, "measured": ["Measured on Ag2S (P21/c): electron mass 0.2 m_e (300 K).", "Measured on Ag2S (P21/c): electron mass 0.45 m_e.", "Measured on Ag2S (β): electron mass 0.23 m_e.", "Measured on Ag2S (α, monoclinic, P21/c): hole mass 7.8 m_e (density-of-states).", "Measured on Ag2S (β): hole mass 0.23 m_e.", "Measured on Ag2S (α, acanthite, P21/c): hole mass 1.096 m_e (polycrystal)."], "ground_state": {"method": "r²SCAN", "program": "dft", "energy_above_hull_meV_per_atom": 0, "magnetic_order": "none"}, "notes_on_the_results": {"notes": ["The remaining notes are on the crystal's structure and ground state.", "The crystal's relaxation began in space group P2_1/c with 12 atoms in the primitive cell, and ended within 0.03 Å of the higher symmetry of space group Cmcm.", "Only estimates put some other structures of this formula higher, so one may still be lower. They rest partly on a stored DFT result in the DFT code's r²SCAN+rVV10, shifted by a fit to the scale of the DFT code's r²SCAN, and partly on a structure that a learned potential relaxed, and DFT didn't."]}, "run_times": {"this_property": ["r²SCAN single point with band energies, 3 runs (6 atoms, 96 k-points): from 9 s (bands at 93 k-points) to 18 s (bands at 286 k-points) on 4 vCPUs (AMD EPYC), summing to 37 s.", "r²SCAN single point with band energies, 2 runs (6 atoms, 96 k-points, bands at 320 k-points): 5 to 6 s each on 16 vCPUs (AMD EPYC).", "BoltzTraP2, band interpolation and Boltzmann transport (6 atoms, 6 bands, 594 irreducible k-points): 8 s on 4 vCPUs (Intel Xeon).", "Together these used 5.9 vCPU-minutes."]}}